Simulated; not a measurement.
{"formula": "K2YGaCl6", "space_group": "R3", "property": "effective masses", "method": {"name": "r²SCAN+rVV10 without spin–orbit coupling or phonons, as the bare bands' conductivity masses, averaged over each edge's carriers at 300 K", "program": "The DFT code and BoltzTraP2 26.3.1", "known_error": "In our tests against HSE06 with spin–orbit coupling, r²SCAN's mean masses were 8% off for the electrons of 12 semiconductors and 13% off for the holes of nine, which were mostly too light."}, "notes": ["A carrier's mass is the harmonic mean over directions.", "The distance to the next band is the least at one k-point, among the states within 0.1 eV of the edge.", "Coordinates of k are in the reciprocal axes of the conventional cell.", "The remaining notes are on the crystal's structure and ground state.", "The gap of a halide in r²SCAN+rVV10 is typically 25 to 35% too narrow, by our tests."], "structure": {"cell": {"a": 7.576, "c": 18.361}, "sites": [["K", "3a", 0, 0, 0], ["K", "3a", 0, 0, 0.488], ["Y", "3a", 0, 0, 0.7107], ["Ga", "3a", 0, 0, 0.2187], ["Cl", "9b", 0.0136, 0.4069, 0.4529], ["Cl", "9b", 0.0772, 0.7051, 0.2894]], "relaxed_in": "r²SCAN+rVV10", "starting_structure": "a calculated one from the Alexandria database"}, "values": {"electron_mass_mₑ": 1.4, "electron_masses_by_direction_mₑ": {"in the ab plane": 1.6, "along c": 1.2}, "electron_density_of_states_mass_mₑ": 3.2, "effective_density_of_conduction_states_at_300_K_per_cm3": 1.5e+20, "conduction_bottom_at": "zone-boundary point k = (0.5, 0, 0.5)", "distance_to_the_next_conduction_band_eV": 0.2, "hole_mass_mₑ": 1.6, "hole_masses_by_direction_mₑ": {"in the ab plane": 1.4, "along c": 2.1}, "hole_density_of_states_mass_mₑ": 1.8, "effective_density_of_valence_states_at_300_K_per_cm3": 6.2e+19, "valence_top_at": "zone-boundary point k = (0, 0, 1.5)", "distance_to_the_next_valence_band_eV": 1.57}, "ground_state": {"method": "r²SCAN+rVV10", "program": "dft", "energy_above_hull_meV_per_atom": 98, "magnetic_order": "none"}, "run_times": {"this_property": ["r²SCAN+rVV10 single point with band energies (10 atoms, 3×3×3 k-mesh, bands at 40 k-points): 20 s on 4 vCPUs (Intel Xeon).", "r²SCAN+rVV10 single point with band energies, 4 runs (10 atoms, 3×3×3 k-mesh): from 15 s (bands at 266 k-points) to 29 s (bands at 287 k-points) on 16 vCPUs (Intel Xeon), summing to 77 s.", "BoltzTraP2, band interpolation and Boltzmann transport (10 atoms, 4 bands, 557 irreducible k-points): 5 s on 4 vCPUs (Intel Xeon).", "Together these used 22 vCPU-minutes."]}}